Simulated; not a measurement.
{"formula": "InGa7Sb8", "space_group": "F-43m", "property": "core-level shift in X-ray photoemission", "of": {"line": "Sb 3d", "reference": "antimony, in space group 166"}, "method": {"name": "r²SCAN without spin–orbit coupling, with a core electron taken out of one atom in a supercell of 64 atoms, and the valence electrons relaxed (ΔSCF). Our own script subtracts the reference crystal's result", "program": "VASP 6.6.1, with our DFT code and pydefect 0.10.1 for a charged supercell's images", "known_error": "In our tests on 31 lines of mostly covalent crystals with a gap and no oxygen or halogen, it missed the measured shifts by 0.3 eV on average, usually too high, and by about 0.9 in diamond, AlN and ZnS, while in ionic oxides most shifts were about 1 eV too high."}, "notes": ["The hole leaves the supercell charged. The screening part includes a correction of +0.10 eV for its periodic images, with the electrons' permittivity of 15.9 that our DFT code gives in r²SCAN.", "Counted from the valence band's top, as the known error's measurements of such crystals are too, a shift tells as much of that top as of the atom's charge. Counted from the Fermi level, as most spectra are, the line would lie higher by up to that top's real distance from the conduction band. The top is r²SCAN's, whose error differs between kinds of state, so a small shift between two crystals with unlike tops may be the functional's.", "If the valence band's top is mainly of the p states of Sb, spin–orbit coupling would raise it, and the shift with it, by tenths of an eV.", "The sites of Sb are numbered as the structure lists them, and a value without a site is the mean over its atoms.", "A positive shift is a higher binding energy than the reference's. The initial-state part is from the level's depth in the ground state, and the screening part is positive where the hole is screened less well than in the reference. Satellites, vibrations and surfaces are left out.", "The level's depth is from the crystal's own cell, and the screening part from two runs of the supercell with the same settings, with the hole and without. There the hole's atom is a species of its own, and the others may have softer PAW files.", "The reference was calculated at its measured structure.", "The remaining notes are on the crystal's structure and ground state.", "With spin–orbit coupling a gap in r²SCAN+rVV10 is usually too narrow, so it needn't be nearer the real one than the gap without."], "caution": "The crystal's structure or ground state is in some doubt; see the notes after the results.", "values": {"binding_energy_from_the_valence_band_top_eV": 527.78, "binding_energy_shift_eV": -0.42, "initial_state_part_eV": -0.78, "screening_part_eV": 0.36, "binding_energy_from_the_valence_band_top_by_site_eV": {"Sb1": 527.86, "Sb2": 527.71}, "binding_energy_shift_by_site_eV": {"Sb1": -0.34, "Sb2": -0.49}, "initial_state_part_by_site_eV": {"Sb1": -0.7, "Sb2": -0.86}, "screening_part_by_site_eV": {"Sb1": 0.36, "Sb2": 0.37}, "counted_from": "the valence band's top", "reference_counted_from": "the Fermi level"}, "structure": {"cell": {"a": 12.317}, "sites": [["In", "4a", 0, 0, 0], ["Ga", "4b", 0.5, 0.5, 0.5], ["Ga", "24g", 0.0002, 0.25, 0.25], ["Sb", "16e", 0.375, 0.375, 0.375], ["Sb", "16e", 0.8707, 0.8707, 0.8707]], "relaxed_in": "r²SCAN+rVV10", "starting_structure": "an ordered model of a disordered alloy, made by putting other elements into a structure from the Materials Project or the Crystallography Open Database and relaxing it with the learned potential PET-OMat"}, "ground_state": {"method": "r²SCAN+rVV10", "program": "our DFT code", "energy_above_hull_meV_per_atom": 10, "magnetic_order": "none"}, "notes_on_the_results": {"notes": ["The remaining notes are on the crystal's structure and ground state.", "In r²SCAN+rVV10, a gap as narrow as this crystal's is often half the real one, or less."]}, "run_times": {"this_property": ["Our DFT code, r²SCAN DFPT permittivity and Born charges with their ground state (16 atoms, 4×4×4 k-mesh, 7×7×7 k-mesh for the density and further k-points of its own for the field's response): 1.7 min on 16 vCPUs (AMD EPYC).", "pydefect, image-charge correction: 2 s on 4 vCPUs (AMD EPYC).", "Its runs, timed or not, include those on its reference."]}}